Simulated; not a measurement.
{"formula": "BaCu3P3", "space_group": "Pm-3n", "property": "optical response and colour of a metal", "method": {"name": "r²SCAN", "program": "dft", "known_error": "In our tests on 21 metals, its reflectance near 633 nm missed the measured one by 4 percentage points in the median, but by 19 to 28 in copper, TiN and AuAl₂, and in an earlier test by 38 in VN."}, "notes": ["The spectrum is that of independent particles, without local fields or spin–orbit coupling. The free electrons' damping isn't calculated, but taken as 0.1 eV. The transitions between bands are smeared by 0.1 eV, and their lifetimes, which would smooth peaks and dips, are left out.", "A reflectance is a flat surface's at normal incidence, and the colour is that of its mirror reflection in daylight. They and ε are means over polarisations. The film is free-standing and has that mean ε, and the sunlight is AM1.5G. The sphere is far smaller than the wavelength, and a value for a range is a mean over photon energy. The dip is the lowest clear local minimum from 390 to 750 nm, and its place is only rough.", "r²SCAN puts the filled d bands of Cu too high, so any transitions from them begin too low, in a true metal by some tenths of an eV.", "The lowest plasmon is taken as the first energy at which ε₁ rises through zero with an ε₂ under 2, or under 5 if that zero is sharp. The strongest peak of energy loss can lie far higher."], "structure": {"cell": {"a": 6.414}, "sites": [["Ba", "2a", 0, 0, 0], ["Cu", "6c", 0.25, 0, 0.5], ["P", "6d", 0.25, 0.5, 0]], "relaxed_in": "r²SCAN", "starting_structure": "a calculated one from the Alexandria database"}, "values": {"unscreened_plasma_energy_of_free_electrons_eV": 3.91, "lowest_plasmon_eV": 2.63, "interband_onset_eV": null, "width_of_clear_window_above_plasmon_eV": 0.0, "reflectance_percent": {"450 nm": 12, "550 nm": 66, "633 nm": 74, "650 nm": 73}, "permittivity_at_633_nm": {"ε1": -12, "ε2": 9.0}, "dip_in_reflectance": {"wavelength_nm": 450, "reflectance_percent": 12}, "interband_ε2": {"0.5 eV": 46, "0.75 eV": 21, "1 eV": 30, "1.25 eV": 37, "1.5 eV": 34, "2 eV": 7.5, "3 eV": 3.4, "5 eV": 7.9}, "plasmonic_quality_−ε1/ε2_at_633_nm": 1.4, "colour_CIELAB": {"L*": 84, "a*": -9, "b*": 57, "C*": 58}, "sunlight_absorbed_by_an_opaque_piece_percent": 40, "daylight_through_a_10_nm_film_percent": 57, "absorption_of_a_small_sphere_in_water_um2_per_um3": {"400 to 700 nm": 32, "700 to 1350 nm": 4.0}, "mean_interband_ε2_from_800_to_2500_nm": 32}, "ground_state": {"method": "r²SCAN", "program": "dft", "energy_above_hull_meV_per_atom": 68, "magnetic_order": "none"}, "notes_on_the_results": {"notes": ["The mean ε₁ first rises through zero at 0.85 eV, but with an ε₂ of 22 that is too damped to count as a plasmon. The lowest zero that is sharp, or has little loss, is the plasmon at 2.63 eV.", "Up to 8 eV, the mean ε₂ of the transitions between bands has local peaks of 38 at 1.3 eV and 10 at 4.8 eV. It is already over 1 at 0.3 eV, the lowest energy that is looked at, so no onset is given. It is over 1 at the plasmon, so no clear window, in which it would stay under 1, opens there.", "Between 0.5 and 5 eV, a small sphere of it in water absorbs with its most prominent peak at 2.45 eV, where its cross-section for each volume is 92 μm² per μm³ and ε is −3.0 + 2.7i. The sphere's plasmon needs ε₁ near −3.5 and a small ε₂."]}, "run_times": {"this_property": ["r²SCAN single point with independent-particle optics (14 atoms, 256 k-points, 173 bands, k·p interpolation between the k-points): 93 s on 4 vCPUs (Intel Xeon)."]}}